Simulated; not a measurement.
{"title": "the first reaction of Cl₂ near the Si–Si back bond of (*Si)₂SiF₂, on Si(111), with one F on each top Si atom (after 1 F₂)", "sort": "an etchant's first reaction at a bond", "process": "chemical etching, by neutral molecules or atoms in a vacuum, with no ions, light or solvent", "equation": "the surface + Cl₂(g) → Cl (on its neighbour Si43) + Cl (on the site's own Si46), with the surface's Si43–Si46 (the named bond) parted", "notation": "A star marks an atom that is bound to the rest of the solid, a dot a dangling bond, and (g) one molecule or atom in the gas.", "surface": "Si(111), with one F on each top Si atom. The surface had already been through (*Si)₃SiF + F₂(g) → (*Si)₂SiF₂ + *SiF. Each earlier step gave the lowest such product that a search found, whatever its barrier.", "molecules": ["Cl₂, chlorine"], "method": {"slab": "The slab was cut from the bulk crystal, with 3 bilayers and an H-capped back. The lowest bilayer and its H are held. For this record DFT relaxed all but the 27 held atoms of the slab's 74 (Si₅₄H₉F₁₁), in a periodic cell of 11.53 by 11.53 Å at 120° (1.15 nm²) that is 27.5 Å high. The cell's sides and the held atoms' places were set beforehand, with our DFT code, another plane-wave PAW code.", "dft": "Plane-wave PAW DFT in VASP 6.6.1, with a cutoff of 500 eV, a 2×2 mesh of k-points shifted from Γ by 0.5 and 0.5 of a step, Gaussian smearing of 0.01 eV and a dipole correction. Each gas is one molecule in a box, at the same cutoff. The PAW datasets are VASP's Cl_h, F_GW_new, H_GW and Si, whose projectors are applied in real space on slabs. Structures were converged on r²SCAN+rVV10's own forces, to 0.03 eV/Å unless a doubt says otherwise, by our optimiser, in which a learned potential only chooses the next point. Each energy is then a single point from a fresh start, with its total moment held at a whole number. Where a closed shell on a slab had orbitals that polarise easily, or a narrow gap, a start with opposed moments was tried too, and a triplet if that won, if the gap was narrow or, in r²SCAN+rVV10, if one atom had filled and empty levels close together. A molecule with a small gap was tried at other total moments. Other methods began from r²SCAN+rVV10's moments, and on a slab kept an open shell's total. The lowest state is given, and that search can miss a lower one. The values in HSE06-D3(BJ), rev-vdW-DF2 and RPBE are such single points on r²SCAN+rVV10's structures, and not those methods' own minima or saddles. RPBE has no dispersion term, so can put a state that dispersion binds, as it does a large adsorbed molecule, far too high. Short launches in RPBE start each run, seed its spins, and print the charges of r²SCAN+rVV10's orbitals, which they then hold still. Their energies and forces, of which VASP can warn, aren't used. HSE06's exact exchange is on VASP's coarser grid (PRECFOCK = Fast), which by an estimate puts about 1% of such cases off by 0.02 to 0.05 eV, or over 10% of a small value.", "search": "Paths were searched with the potential PET-MAD (PET-MAD-S 1.6, learned from r²SCAN without spin), with D3(BJ) added. From 5 choices of reacting atoms it relaxed 143 poses with the bonds half made, tried to climb from 18 of them to saddles, and drove the bonds from 10 other starts, and found 15 paths, repeats included. The choices were of these sorts: end on; side on. 5 of the lowest paths were then tried in DFT. The record gives one that runs downhill from the gas if there is one, and otherwise the lowest, preferring those without side reactions. Each saddle has a negative curvature in DFT, and was followed down on both sides. A lower path, or another reaction altogether, may exist. Any barrier between the gas and the path's start wasn't searched for in DFT. Beside those counts, a second search from 40 new starts, with another learned potential, offered DFT no further path. Paths that begin after some other reaction were refused. That was so for 2 of the first search's tries, so another reaction may come first.", "clusters": "A value “on a cluster” is the slab's in HSE06-D3(BJ), plus the named method's less HSE06-D3(BJ)'s on H15Cl2F3Si7, which is cut from each structure around the reacting atoms, with H on its 15 cut bonds. A gas is its own cluster. Those runs are PySCF's, all-electron and scalar-relativistic (X2C), with density fitting and no counterpoise correction. The functionals are in x2c-TZVPPall with added diffuse functions, and the VV10 and rVV10 terms are evaluated on densities that were converged without them. Whatever the cluster leaves out, such as most of a molecule's binding by dispersion, stays the hybrid's. As a test of the cut, the change from r²SCAN+rVV10 to HSE06-D3(BJ) in the barrier differs by 0.01 eV between cluster and slab, or 3% of that value. In six steps of deposition, ωB97M-V's values on a cluster lay a mean 0.07 eV (6%) from its values on the whole slab in our DFT code, mostly binding more, and 0.19 eV (25%) for one adsorption.", "zero_point_terms": "They are harmonic, from the vibrations of 8 atoms at and around the reacting bonds, with all the others held. DFT's are from central differences of 0.03 Å, which soften the turning of an X–H, so that a free H₂'s or HF's reads up to about 200i cm⁻¹. "}, "known_errors": ["Where 17 saddles from the same search were set against experiments, mostly for small molecules on silicon and metals, r²SCAN+rVV10's energy from the gas was off by 0.38 eV on average (70% of their mean size), and too low in 16. Against seven measured activation energies of eliminations from silanes, halodisilanes and germanes in the gas, r²SCAN+rVV10 with zero-point terms was off by 0.18 eV on average (8%), and missed our mark on the changes between like reactions (0.28 eV off, or about 100% of their mean size). On those molecules ωB97M-V (7%) and CCSD(T) (5%) met our marks. The highest step of one atom's removal didn't predict the measured activation energies of eight whole etches of Si and SiO₂, and missed our mark. Three of those, all by halogens or their atoms, had a stage for which no path to a stable product was found, and the other five were off by 0.8 eV on average (about 80%). These checks, and any counts of repeated searches, are from calculations in our DFT code, another code. The quickest 26 of 28 steps that were searched afresh in both codes had the same sort of outcome, though in one a search found only a part of the path. Their r²SCAN+rVV10 barriers and other energies differed by a mean 0.018 eV (under 2%), and by at most 0.05 eV but for two reaction energies (0.13 and 0.28 eV), whose searches probably found different products. The other 2 weren't compared.", "In a random 44 steps with a whole barrier, a harder search from another seed moved that by a mean 0.04 eV (3%), and lowered no highest saddle by over 0.05 eV, but in two it found only a barrier 0.3 or 0.5 eV (5 or 48%) higher. Of eight with a partial or stray path, it lowered one by 1.05 eV (75% of those barriers' mean). Of 11 with no barrier, it gave a saddle in one. ", "Energies are electronic ones, extrapolated to no smearing, with no zero-point, thermal or entropy terms and no spin–orbit coupling. They hold for this slab and coverage, and the slab's size wasn't varied for this case.", "A surface that earlier steps prepared may not be in its lowest form. ", "Only this bond was searched, so the etchant may react more easily at another. "], "doubts": ["The full, ordered layer is an idealised ending.", "In the surface before the step F74 lies 1.7 Å under Si46, where it may not get directly from the gas.", "Some of these results are doubtful; see the notes after them."], "reacting_bonds": {"mechanism_searched": "A search for the cleavage of just this bond found no path from the whole etchant and surface. So this one asked only for one Cl–Cl bond's parting beside it, and the equation tells what followed. A further try then did find a path for that cleavage, which has a record of its own.", "how_the_search_began": "end on", "bonds_to_break": ["Cl75–Cl76"], "pairs_that_the_search_drew_together": ["Si46–Cl75"]}, "outcome": "One saddle was found on the path.", "values": [{"quantity": "barrier", "definition": "The energy of the saddle less that of the path's start.", "eV": {"r²SCAN+rVV10": 0.53, "HSE06-D3(BJ)": 0.73, "rev-vdW-DF2": 0.47, "RPBE": 0.85, "ωB97M-V on a cluster": 1.0}, "agreement": "The slab's 3 methods with dispersion span 0.26 eV, or 49% of r²SCAN+rVV10's value.", "zero_point_term_to_add_eV": {"r²SCAN+rVV10": -0.01}}, {"quantity": "saddle's energy from the gas", "definition": "The energy of the saddle less that of the reactants apart. It's negative where the saddle lies below the gas's level.", "eV": {"r²SCAN+rVV10": 0.33, "HSE06-D3(BJ)": 0.55, "rev-vdW-DF2": 0.29, "RPBE": 1.01, "ωB97M-V on a cluster": 0.83}, "agreement": "The slab's 3 methods with dispersion agree on the sign, and span 0.26 eV, or 79% of r²SCAN+rVV10's value. RPBE, without dispersion, has the same sign as r²SCAN+rVV10.", "zero_point_term_to_add_eV": {"r²SCAN+rVV10": 0.0}}, {"quantity": "reverse barrier", "definition": "The energy of the saddle less that of the path's end.", "eV": {"r²SCAN+rVV10": 2.58, "HSE06-D3(BJ)": 2.56, "rev-vdW-DF2": 2.28, "RPBE": 2.21, "ωB97M-V on a cluster": 3.0}, "agreement": "The slab's 3 methods with dispersion span 0.30 eV, or 12% of r²SCAN+rVV10's value.", "zero_point_term_to_add_eV": {"r²SCAN+rVV10": -0.04}}, {"quantity": "largest rise", "definition": "Each method's own largest rise from one state to a later one, between the reactants and the products, among the states that it calculated. In r²SCAN+rVV10 it's from the path's start to the saddle.", "eV": {"r²SCAN+rVV10": 0.53, "HSE06-D3(BJ)": 0.73, "rev-vdW-DF2": 0.47, "RPBE": 1.01, "ωB97M-V on a cluster": 1.0}, "agreement": "The slab's 3 methods with dispersion span 0.26 eV, or 49% of r²SCAN+rVV10's value.", "zero_point_term_to_add_eV": {"r²SCAN+rVV10": -0.01}}, {"quantity": "adsorption energy", "definition": "The energy of the path's start less that of the reactants apart. It's negative where the gas binds, before it reacts. Only places near the reacting sites were searched.", "eV": {"r²SCAN+rVV10": -0.2, "HSE06-D3(BJ)": -0.18, "rev-vdW-DF2": -0.18, "RPBE": 0.16, "ωB97M-V on a cluster": -0.17}, "agreement": "The slab's 3 methods with dispersion agree on the sign, and span 0.02 eV, or 10% of r²SCAN+rVV10's value. RPBE, without dispersion, has the opposite sign to r²SCAN+rVV10.", "zero_point_term_to_add_eV": {"r²SCAN+rVV10": 0.02}}, {"quantity": "reaction energy", "definition": "The energy of the path's end less that of the reactants apart. It's negative where the step releases energy. The product is the minimum in which this path ends, and may not be the lowest.", "eV": {"r²SCAN+rVV10": -2.25, "HSE06-D3(BJ)": -2.02, "rev-vdW-DF2": -1.99, "RPBE": -1.2, "ωB97M-V on a cluster": -2.17}, "agreement": "The slab's 3 methods with dispersion agree on the sign, and span 0.26 eV, or 12% of r²SCAN+rVV10's value. RPBE, without dispersion, has the same sign as r²SCAN+rVV10.", "zero_point_term_to_add_eV": {"r²SCAN+rVV10": 0.04}}], "rate_constants": {"about": "log₁₀ of rates in s⁻¹ over one saddle at one site, by harmonic transition-state theory. Each takes its method's energies, and r²SCAN+rVV10's quantum vibrations of the atoms that the zero-point terms cover, with those under 50 cm⁻¹ raised to that. The spread is that of the methods with dispersion. It isn't the whole error, since tunnelling, other paths, anharmonic motion and the other atoms' entropy are left out. None is given where a barrier is too low for the theory, or from a molecule that the method binds by under 3kT. They haven't been checked against measurements, and aren't rates of growth or etching.", "tables": [{"of": "From the gas over the saddle. It's for a free site and an ideal gas at 1 Torr, and holds while adsorbed molecules mostly desorb again. None is given where they would mostly fill the site.", "rates": [{"celsius": 25, "log10_per_second": {"r²SCAN+rVV10": -3.8, "HSE06-D3(BJ)": -7.5, "rev-vdW-DF2": -3.1, "RPBE": -15.3, "ωB97M-V on a cluster": -12.3}, "spread_in_decades": 9.2}, {"celsius": 250, "log10_per_second": {"r²SCAN+rVV10": -1.1, "HSE06-D3(BJ)": -3.2, "rev-vdW-DF2": -0.7, "RPBE": -7.7, "ωB97M-V on a cluster": -5.9}, "spread_in_decades": 5.2}, {"celsius": 600, "log10_per_second": {"r²SCAN+rVV10": 0.5, "HSE06-D3(BJ)": -0.8, "rev-vdW-DF2": 0.7, "RPBE": -3.5, "ωB97M-V on a cluster": -2.4}, "spread_in_decades": 3.1}]}, {"of": "From the path's start over the saddle. The molecule can desorb instead, so this doesn't rank gases by how readily they react.", "rates": [{"celsius": 25, "log10_per_second": {"r²SCAN+rVV10": 3.0, "HSE06-D3(BJ)": -0.4, "rev-vdW-DF2": 4.1, "RPBE": null, "ωB97M-V on a cluster": -5.0}, "spread_in_decades": 9.1}, {"celsius": 250, "log10_per_second": {"r²SCAN+rVV10": 6.8, "HSE06-D3(BJ)": 4.9, "rev-vdW-DF2": 7.4, "RPBE": null, "ωB97M-V on a cluster": 2.3}, "spread_in_decades": 5.1}]}, {"of": "Backwards from the path's end over the saddle.", "rates": [{"celsius": 25, "log10_per_second": {"r²SCAN+rVV10": -30.2, "HSE06-D3(BJ)": -30.0, "rev-vdW-DF2": -25.2, "RPBE": -23.9, "ωB97M-V on a cluster": -37.3}, "spread_in_decades": 12.1}, {"celsius": 250, "log10_per_second": {"r²SCAN+rVV10": -11.6, "HSE06-D3(BJ)": -11.4, "rev-vdW-DF2": -8.7, "RPBE": -8.0, "ωB97M-V on a cluster": -15.6}, "spread_in_decades": 6.9}, {"celsius": 600, "log10_per_second": {"r²SCAN+rVV10": -1.7, "HSE06-D3(BJ)": -1.6, "rev-vdW-DF2": 0.0, "RPBE": 0.5, "ωB97M-V on a cluster": -4.1}, "spread_in_decades": 4.1}]}]}, "states": {"about": "All of these are r²SCAN+rVV10's, unless a key names another method. An atom's number is its place in the cell, and a bonded neighbour is any atom within about 1.3 times the sum of the covalent radii, which at a saddle can be a mere contact. Energies count from the surface before the step, with any arriving gas far away. An imaginary wavenumber is from DFT's curvature along a direction that the optimiser's model gave, so its size is roughly a lower limit. A slab's gap and edges are those of the whole thin slab at its k-points, surface states and underside included, so they aren't the material's own. Those points omit Γ, so they can overstate even the slab's gap, and serve only to compare states. Where a molecule has no bound empty level, its LUMO is a state of its box. The dipole is the whole cell's, and is positive where its positive end is on top. Bader's charges are left out where their basins were doubtful, and on a slab with covalent bonds between like atoms, where their signs can mislead. Hirshfeld's are on another scale, and are usually several times smaller. ", "in_order": [{"state": "the surface before the step", "is": "a minimum", "bonded_neighbours_Å": {"Si46": "F64 1.60, F73 1.60, F74 2.25, Si43 2.36, Si45 2.36"}, "hirshfeld_charges_e": {"Si46": 0.32}, "gap_eV": {"r²SCAN+rVV10": 1.47, "HSE06-D3(BJ)": 1.9}, "band_edges_from_the_vacuum_eV": {"r²SCAN+rVV10": {"highest_filled": -6.98, "lowest_empty": -5.51}, "HSE06-D3(BJ)": {"highest_filled": -7.36, "lowest_empty": -5.45}}, "dipole_e_Å": -1.24}, {"state": "the arriving gas", "is": "a molecule of Cl₂", "lengths_Å": {"Cl75–Cl76": 1.99}, "bonded_neighbours_Å": {"Cl75": "Cl76 1.99", "Cl76": "Cl75 1.99"}, "hirshfeld_charges_e": {"Cl75": 0.0, "Cl76": 0.0}, "homo_lumo_gap_eV": {"r²SCAN+rVV10": 3.5, "HSE06-D3(BJ)": 4.8}}, {"state": "the path's start", "is": "a minimum", "energy_eV": -0.2, "lengths_Å": {"Cl75–Cl76": 1.99, "Si46–Cl75": 3.85}, "bonded_neighbours_Å": {"Si46": "F64 1.60, F73 1.60, F74 2.26, Si45 2.35, Si43 2.36", "Cl75": "Cl76 1.99", "Cl76": "Cl75 1.99"}, "hirshfeld_charges_e": {"Si46": 0.31, "Cl75": 0.02, "Cl76": 0.01}, "gap_eV": {"r²SCAN+rVV10": 1.47, "HSE06-D3(BJ)": 1.91}, "dipole_e_Å": -1.21}, {"state": "the saddle", "is": "a saddle", "energy_eV": 0.33, "lengths_Å": {"Cl75–Cl76": 2.1, "Si46–Cl75": 2.49}, "bonded_neighbours_Å": {"Si46": "F64 1.60, F73 1.61, F74 2.25, Si45 2.35, Si43 2.51, Cl75 2.49", "Cl75": "Cl76 2.10, Si46 2.49", "Cl76": "Cl75 2.10"}, "hirshfeld_charges_e": {"Si46": 0.29, "Cl75": 0.1, "Cl76": -0.02}, "gap_eV": {"r²SCAN+rVV10": 1.27, "HSE06-D3(BJ)": 1.81}, "dipole_e_Å": -1.21}, {"state": "the path's end", "is": "a minimum", "energy_eV": -2.25, "lengths_Å": {"Cl75–Cl76": 3.18, "Si46–Cl75": 3.0}, "bonded_neighbours_Å": {"Si46": "F73 1.59, F64 1.59, Cl76 2.02, Si45 2.40", "Cl75": "Si43 2.11", "Cl76": "Si46 2.02"}, "hirshfeld_charges_e": {"Si46": 0.37, "Cl75": -0.01, "Cl76": -0.06}, "gap_eV": {"r²SCAN+rVV10": 1.42, "HSE06-D3(BJ)": 1.86}, "dipole_e_Å": -1.21, "other_bonds_since_the_reactants": "Si43–Cl75 and Si46–Cl76 formed, and Si43–Si46 and Si46–F74 parted"}]}, "structures": {"about": "Positions in Å of the reacting groups and the atoms that hold them, with the vacuum along +z. The minima and saddles are r²SCAN+rVV10's. The slab is periodic in its plane, so two bonded atoms may be printed a cell apart.", "the path's start": "Si43 1.78 5.48 13.94; Si45 3.69 2.09 13.89; Si46 3.21 4.03 15.13; F64 2.34 3.54 16.37; F73 4.51 4.66 15.84; F74 4.48 4.75 13.40; Cl75 3.25 6.55 18.04; Cl76 4.67 5.51 18.96", "the saddle": "Si43 1.86 5.51 14.05; Si45 3.63 2.05 13.81; Si46 3.32 3.87 15.27; F64 2.36 3.28 16.40; F73 4.79 3.87 15.93; F74 4.54 4.73 13.59; Cl75 3.22 6.04 16.50; Cl76 3.93 6.54 18.41", "the path's end": "Si43 1.75 5.70 13.92; Si45 3.67 2.00 14.14; Si46 3.69 2.75 16.43; F64 3.94 1.28 16.99; F73 5.03 3.57 16.70; F74 4.73 4.28 13.66; Cl75 3.19 5.54 15.46; Cl76 2.19 3.42 17.60"}, "notes_on_the_results": {"doubts": ["By the path's end, Si43–Si46 and Si46–F74 parted too. The search didn't ask for that, and the energies include it."]}, "run_times": ["search for the lowest product with the learned potential PET-MAD and D3(BJ), 2 runs (74 to 76 atoms): 191 to 202 s each on 16 vCPUs (AMD EPYC).", "relaxations with the learned potential PET-MAD and D3(BJ) (74 atoms): 154 s on 8 vCPUs (AMD EPYC).", "search for the step's paths with the learned potential PET-MAD and D3(BJ), 2 runs (76 atoms): 1,593 to 6,046 s each on 16 vCPUs (Intel Xeon).", "starts for a second search with the learned potential PET-MAD and D3(BJ), 2 runs (76 atoms): 237 to 241 s each on 8 vCPUs (AMD EPYC).", "searches for saddles and their ends with a learned potential, and not DFT, 2 runs (76 atoms): 127 to 158 s each on one shared H100.", "single points of a molecule or a capped cluster in HSE06-D3(BJ), ωB97M-V, r²SCAN+rVV10, in a triple-zeta basis, in PySCF, 7 runs (25 to 27 atoms): 208 to 295 s each on 16 vCPUs (AMD EPYC, Intel Xeon).", "single points of a molecule or a capped cluster in HSE06-D3(BJ), ωB97M-V, r²SCAN+rVV10, in a triple-zeta basis, in PySCF (2 atoms): 11 s on 8 vCPUs (Intel Xeon).", "search for open lines to the bond with the learned potential PET-MAD and D3(BJ) (76 atoms): 420 s on 16 vCPUs (Intel Xeon).", "first guesses at the step's saddles with the learned potential PET-MAD and D3(BJ) (76 atoms): 183 s on 16 vCPUs (Intel Xeon).", "relaxations with a learned potential, and not DFT (76 atoms): 46 s on one shared H100.", "checks of the proposed structures with the learned potential PET-MAD and D3(BJ) (76 atoms): 25 s on 8 vCPUs (Intel Xeon).", "search for an intact product with the learned potential PET-MAD and D3(BJ) (76 atoms): 209 s on 16 vCPUs (Intel Xeon)."]}